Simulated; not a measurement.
{"stack_from_the_bottom_up": "Al(111) | Al-terminated CuAl2(110)", "subject": "The electrical resistance and the adhesion of a clean, sharp join of two conductors, as at the floor of a via in a chip's wiring.", "series": ["Sharp joins with Al(111) (what changes is the other conductor, and with it the match of the lattices)", "Sharp joins with Al-terminated CuAl2(110) (what changes is the other conductor, and with it the match of the lattices)"], "method": {"structure": "Plane-wave PAW r²SCAN in our DFT code, at 0 K, with a smooth cutoff centred on 450 eV and no spin–orbit coupling. The slab has 30 atoms and 21 Å², with vacuum beyond it and a dipole correction. Its crystals share one plane lattice, at which each bulk was relaxed along the normal. Each lead's outer planes keep that bulk's spacing, and the upper ones move as one block. The rest was relaxed with 36 k-points in the plane and 0.2 eV of Gaussian smearing, without spin.", "search": "The learned potentials PET-MAD-XS and PET-MAD proposed forms, in 450 relaxations and short anneals. Those varied each crystal's translation and twin, and the number of each lead's atoms at its face (by whole formula units), which come from or go to its bulk. 2 of 2 independent searches ended within 0.01 J/m² of PET-MAD's lowest. r²SCAN relaxed 4 forms, and the lowest that kept both leads' crystals whole is given. The faces, their terminations and orientation, and the repeat were chosen, and not searched. The interfaces were kept sharp, so mixing and reaction weren't tried.", "resistance": "Landauer transmission at zero bias between two semi-infinite perfect crystals, from plane-wave PAW DFT in our DFT code, in r²SCAN, PBEsol and LAK (the meta-GGA of Lebeda, Aschebrock and Kümmel), all on one structure. The junction's potential comes from a slab of 57 atoms, with about 15 Å or more of each crystal, k-points that span 38 Å or more, a Gaussian smearing of 0.1 eV and no search for lower electronic states. Each crystal's potential comes from a bulk run of its own. The plane waves fade out smoothly around 450 eV in r²SCAN, 360 eV in PBEsol and 570 eV in LAK. The conductance per area, G, is averaged over the electrons' energies at 300 K, with the atoms at rest, and is summed over 244 inequivalent k-points in r²SCAN, on a fixed mesh of 22×22. With G₁ and G₂ the perfect crystals' ballistic conductances, the specific resistance is 1/G − (1/G₁ + 1/G₂)/2, a formula that takes the arriving electrons' directions to be randomised. 1 fΩ m² is 10⁻¹⁵ Ω m².", "adhesion": "The work of adhesion parts two materials. A bare lead is left with a perfect, pure face, for which any atoms come from or go to its bulk. Each half keeps the stack's plane lattice, and was shaken and relaxed by r²SCAN, with no search for reconstructions. The energies are single points with 80 k-points and 0.15 eV of smearing, extrapolated to none, each with a search for lower electronic states, which tries other magnetic orders in r²SCAN only. PBEsol and RPBE use r²SCAN's structures, scaled evenly to their own mean volume of the two leads."}, "checks_and_errors": {"resistance": "This method missed its lab check. On sharp joins of 27 pairs of elemental metals, the main method differed from the resistances measured in cold, mostly sputtered multilayers by a factor of 1.8 on average, with 16 too high, and several off by over threefold. A magnet counted by a quarter of the sum of its two spins' resistances. Without the 4 pairs that mix most in those samples the mean factor was 1.6. Where two pairs' measurements differ by over 75%, it ordered them rightly 83% of the time. Through a layer of h-BN it was many orders of magnitude under the one measurement, whose transferred sheet may not have been in clean contact. We found no usable measurement for a conducting liner, a residue or a compound's join. As a second code, SIESTA with TBtrans repeated 88 of our smaller junctions in PBEsol, on the same structures and by the same formula. Of those, 53 had a liner or residue, and 81 were drawn at random. It gave no result on 2 more. It hadn't finished 2 more. Our DFT code's whole resistance differed from SIESTA's by a median 1.9%, and by at most 17%.", "adhesion": "Works of adhesion missed our lab check, on 12 similar pairs, nearly all with Cu. Clean cells at 0 K differed from the measurements, most of which were made hot, by 99% of their size on average (10 too high).", "our_tests_of_these_stacks": "In 12 stacks, longer leads with refined k-points moved the resistance by under 4%, but by 9% through graphene. In eight, denser k-points moved the work by under 1%. Relaxing 4 Å more of each lead moved the work by up to 3%, and the resistance by up to 4% in six joins and by 5, 9 and 21% through three crystalline films. In 12 joins drawn at random, a search of twice the effort from another seed found a form over 0.01 J/m² lower once, by 0.02 J/m². Another orientation can change both values far more. ", "limits": "A real join is often rough, mixed or contaminated. A small repeat has no widely spaced misfit dislocations, and fixes the crystals' orientation and strain."}, "layers_in_r²SCAN": {"lower Al": {"crystal": "fcc", "surface_cells": 3, "principal_strains_in_the_plane_percent": [0.1, -1.0], "strain_along_the_normal_percent": 0.3}, "upper CuAl2": {"crystal": "θ phase", "surface_cells": 1, "principal_strains_in_the_plane_percent": [1.0, -0.1], "strain_along_the_normal_percent": -0.3, "least_angle_between_its_closest_rows_and_those_of_the_crystal_below_deg": 0}, "atoms_added_to_the_lower_and_the_upper_lead's_perfect_face": [-1, 0]}, "resistance": {"by_method": {"r²SCAN": {"specific_resistance_fOhm_m2": 0.65, "conductance_per_fOhm_m2": 0.6393, "perfect_crystal's_ballistic_conductance_per_fOhm_m2": {"lower Al": 1.41, "upper CuAl2": 0.894}, "percent_of_channels_reflected": {"lower Al": 54.7, "upper CuAl2": 28.5}, "percent_that_must_reflect_for_want_of_a_channel_at_the_same_wavevector_of_this_cell": {"lower Al": 39.0, "upper CuAl2": 3.0}, "change_in_the_resistance_on_every_other_k_point_percent": -5.0}, "PBEsol": {"specific_resistance_fOhm_m2": 0.565, "conductance_per_fOhm_m2": 0.6956, "perfect_crystal's_ballistic_conductance_per_fOhm_m2": {"lower Al": 1.49, "upper CuAl2": 0.932}, "percent_of_channels_reflected": {"lower Al": 53.2, "upper CuAl2": 25.3}, "percent_that_must_reflect_for_want_of_a_channel_at_the_same_wavevector_of_this_cell": {"lower Al": 39.0, "upper CuAl2": 2.0}, "program's_estimate_of_the_k_sum's_error_in_the_conductance_percent": 0.7}, "LAK": {"specific_resistance_fOhm_m2": 0.685, "conductance_per_fOhm_m2": 0.6192, "perfect_crystal's_ballistic_conductance_per_fOhm_m2": {"lower Al": 1.38, "upper CuAl2": 0.878}, "percent_of_channels_reflected": {"lower Al": 55.3, "upper CuAl2": 29.5}, "percent_that_must_reflect_for_want_of_a_channel_at_the_same_wavevector_of_this_cell": {"lower Al": 38.0, "upper CuAl2": 3.0}, "change_in_the_resistance_on_every_other_k_point_percent": -4.7}}, "range_across_methods_as_percent_of_their_mean": 18.9, "what_it_adds_to_a_via_of_10_by_10_nm_in_r²SCAN_ohm": 6.5, "specific_resistance_if_the_join_scattered_every_electron_at_random_from_r²SCAN's_leads_fOhm_m2": 0.914}, "adhesion": {"lower Al | upper CuAl2": {"work_of_adhesion_J_m2": {"r²SCAN": 1.78, "PBEsol": 1.96, "RPBE": 1.41}, "work_functions_of_the_parted_faces_in_r²SCAN_eV": {"lower half": 4.13, "upper half": 4.38}}}, "with_copper_for_comparison": {"Cu(111) | Al(111)": {"specific_resistance_fOhm_m2": {"r²SCAN": 0.381, "PBEsol": 0.328, "LAK": 0.408}, "work_of_adhesion_J_m2": {"r²SCAN": 2.55, "PBEsol": 2.68, "RPBE": 1.96}}, "Cu(111) | Al-terminated CuAl2(110)": {"work_of_adhesion_J_m2": {"r²SCAN": 2.43, "PBEsol": 2.59, "RPBE": 1.79}}}, "bonds_and_charges_in_r²SCAN": {"lower Al | upper CuAl2": {"spacing_of_the_two_first_layers_A": 1.24, "their_ranges_of_heights_A": [0.0, 0.0], "pairs_of_the_two_materials": {"Al-Al": {"shortest_A": 3.03}, "Al-Cu": {"shortest_A": 2.5, "within_3.04_A": {"per_nm2": 19.5, "mean_A": 2.51}}}, "atoms_at_the_interface": {"lower Al": {"Al": {"atoms": 2}}, "upper CuAl2": {"Al": {"atoms": 1}}}}, "the leads' deeper relaxed planes": {"lower Al": {"Al": {"atoms": 6}}, "upper CuAl2": {"Al": {"atoms": 4}, "Cu": {"atoms": 2}}}}, "structure": {"about": "The relaxed slab. Its first 6 atoms and its next 7 are perfect crystal, which the lower and the upper lead continue.", "cell_A": [[4.8838, 0.0, 0.0], [-2.4795, 4.2074, 0.0], [0.0, 0.0, 35.0]], "atoms_A": [["Al", 4.05, 1.39, 8.814], ["Al", -0.859, 4.195, 8.814], ["Al", 1.596, 2.792, 8.814], ["Al", 3.222, 2.789, 6.5], ["Al", 0.792, 1.386, 6.5], ["Al", 0.767, 4.191, 6.5], ["Al", 1.636, 2.89, 22.686], ["Al", 1.609, 0.115, 24.039], ["Al", -0.742, 1.458, 24.039], ["Al", 1.636, 2.89, 25.392], ["Cu", -0.806, 2.89, 26.154], ["Cu", 2.876, 0.786, 26.154], ["Al", 0.434, 0.786, 26.916], ["Al", -0.769, 1.435, 15.685], ["Al", 1.615, 0.072, 15.684], ["Al", 3.221, 2.81, 13.453], ["Al", 0.809, 1.423, 13.419], ["Al", 3.259, -0.003, 13.454], ["Al", 0.004, 0.012, 11.12], ["Al", -0.025, 2.808, 11.128], ["Al", 2.429, 1.405, 11.129], ["Al", 1.631, 2.871, 16.922], ["Cu", -0.799, 2.867, 17.75], ["Cu", 2.861, 0.776, 17.749], ["Al", 0.425, 0.762, 18.511], ["Al", 2.804, 2.215, 19.849], ["Al", 0.466, 3.551, 19.85], ["Al", 0.433, 0.784, 21.199], ["Cu", 2.875, 0.783, 21.939], ["Cu", -0.808, 2.888, 21.939]]}, "run_times": ["r²SCAN relaxation of a bulk crystal, in our DFT code (1 atoms): 4 s on 8 vCPUs (AMD EPYC).", "r²SCAN relaxation of a bulk crystal, in our DFT code (6 atoms): 8 s on 16 vCPUs (AMD EPYC).", "r²SCAN relaxation of the bulk crystals on their common plane lattice, in our DFT code (6 atoms): 67 s on 16 vCPUs (AMD EPYC).", "search for the stack's forms with the learned potentials PET-MAD-XS and PET-MAD, 2 runs (30 atoms): 178 to 277 s each on 16 vCPUs (AMD EPYC, Intel Xeon).", "r²SCAN relaxation of the stack, in our DFT code, 4 runs (30 to 31 atoms): 27 to 37 s each on 16 vCPUs (AMD EPYC).", "r²SCAN single point of a strained bulk crystal, in our DFT code (1 atoms): 46 s on 16 vCPUs (AMD EPYC).", "r²SCAN single point, in our DFT code, 3 runs (15 to 30 atoms): 47 to 169 s each on 16 vCPUs (AMD EPYC).", "r²SCAN relaxation of one of the parted halves, in our DFT code, 2 runs (15 to 16 atoms): 13 to 14 s each on 16 vCPUs (AMD EPYC).", "PBEsol relaxation of a bulk crystal, in our DFT code (1 atoms): 4 s on 8 vCPUs (AMD EPYC).", "PBEsol relaxation of a bulk crystal, in our DFT code (6 atoms): 15 s on 16 vCPUs (AMD EPYC).", "PBEsol single point, in our DFT code, 3 runs (15 to 30 atoms): 25 to 60 s each on 16 vCPUs (AMD EPYC).", "RPBE relaxation of a bulk crystal, in our DFT code (1 atoms): 5 s on 8 vCPUs (AMD EPYC).", "RPBE relaxation of a bulk crystal, in our DFT code (6 atoms): 14 s on 16 vCPUs (AMD EPYC).", "RPBE single point, in our DFT code, 3 runs (15 to 30 atoms): 28 to 73 s each on 16 vCPUs (AMD EPYC).", "PBEsol single point of a strained bulk crystal, in our DFT code (1 atoms): 42 s on 16 vCPUs (AMD EPYC).", "RPBE single point of a strained bulk crystal, in our DFT code (1 atoms): 43 s on 16 vCPUs (AMD EPYC).", "r²SCAN transmission in our DFT code (57 atoms): 230 s on 16 vCPUs (AMD EPYC).", "PBEsol transmission in our DFT code, 2 runs (57 atoms): 135 to 834 s each on 16 vCPUs (AMD EPYC).", "LAK transmission in our DFT code (57 atoms): 279 s on 16 vCPUs (AMD EPYC)."]}